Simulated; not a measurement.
{"material": "amorphous Si₉₄Al₆ oxynitride with 63% N", "family": "silicate glasses and oxynitrides", "design": {"base": "Si", "second": "Al", "second_percent": 6, "third": null, "third_percent": 0, "fourth": null, "fourth_percent": 0, "nitrogen": 63}, "nominal_atomic_percent": {"Al": 2.4, "N": 37.78, "O": 22.19, "Si": 37.63}, "method": "One cell of this glass, which learned potentials quenched from the melt and DFT then relaxed. One cell's values scatter about the glass's. Springs kept the hot anions from pairing. So fast a quench leaves more disorder than a real glass has, and the composition may really crystallise or unmix. VASP then calculated the cells in r²SCAN+rVV10 at one k-point, without spin. A cell counts as relaxed if no force is over 0.15 eV/Å. A learned potential proposes how the ions follow a strain or a field, and directions in which it slides are pinned. That can leave one cell's modulus a fifth too high. The moduli are Voigt's averages, an upper bound. Neighbours are counted within 1.32 times the cation's usual distance to its three nearest anions, and their means are over the cations. The mean bond length averages each kind of bond's median. The formation energy is from the elements' crystals and molecules, whose runs had their own cutoff and k-meshes, with no correction. The electrons' responses are plain r²SCAN's. The spectrum is of independent electrons on a finer mesh, with the empty bands raised by HSE06's shift. Tauc's line is fitted where α is 30,000 to 200,000 per cm, and no gap is given where it ends well below the cells' lowest transitions. The index is at 633 nm, from ε∞ in a finite field, with that spectrum's dispersion.", "check_against_measurements": {"summary": "Against measurements on dense films and bulk glasses of oxides and oxynitrides, this method's mean error, and its root-mean-square error in a change, were: density 1% low and 5% (45 cases); Young's modulus 18% low and 21% (29 cases); index 1% high and 3% (34 cases); dielectric constant κ 3% low and 37% (76 cases); Tauc gap 13% low and 23% (31 cases, and 1 with no value). Over amorphous materials of all sorts, they were 1% high and 2% for 50 bond lengths, and 1% high and 13% for 53 coordination numbers. No formation energy or thermal conductivity was compared.", "properties": {"density": {"bar": "met", "least_change_taken_as_resolved": "12%"}, "Young's modulus": {"bar": "missed, with an error in a change of 21% (23% among films), against a bar of 11% and 64% for predicting no change", "least_change_taken_as_resolved": "26%"}, "refractive index": {"bar": "missed, with an error in a change of 4.1% among films, against a bar of 3.5% and 19% for predicting no change", "least_change_taken_as_resolved": "7%"}, "dielectric constant κ": {"bar": "missed, with an error in a change of 37% (45% among films), against a bar of 15% and 90% for predicting no change", "least_change_taken_as_resolved": "45%"}, "Tauc gap": {"bar": "missed, with an error in a change of 23%, against a bar of 9% and 39% for predicting no change", "least_change_taken_as_resolved": "26%"}, "mean bond length": {"bar": "missed, with an error in a change of 2.7% among films, against a bar of 2% and 22% for predicting no change", "least_change_taken_as_resolved": "4%"}, "mean coordination number": {"bar": "missed, with an error in a change of 13% (15% among films), against a bar of 10% and 69% for predicting no change", "least_change_taken_as_resolved": "17%"}}}, "atoms_in_the_cell": {"Al": 2, "N": 38, "O": 22, "Si": 38}, "density_g_per_cm3": 2.976, "youngs_modulus_gpa": 214.041, "mean_coordination": 4.05, "mean_bond_length_angstrom": 1.723, "formation_energy_ev_per_atom": -1.663, "static_dielectric_constant": 7.432, "refractive_index": 1.888, "tauc_gap_ev": 4.824, "bulk_modulus_gpa": 140.427, "shear_modulus_gpa": 85.894, "electronic_dielectric_constant": 3.483, "hse06_gap_between_levels_at_gamma_ev": 4.487, "failures": [], "structure_from_the_learned_potential": {"cubic_cell_side_angstrom": 10.394, "positions_angstrom": {"Al": [[8.155, 1.929, 1.71], [2.964, 2.729, 3.926]], "N": [[9.741, 2.913, 1.354], [6.861, 6.991, 6.454], [4.766, 3.537, 0.877], [8.405, 4.98, 4.547], [5.36, 9.751, 8.375], [1.954, 8.399, 0.338], [8.27, 5.337, 1.727], [3.208, 0.353, 7.176], [2.884, 5.432, 10.027], [7.976, 10.131, 9.155], [6.644, 1.454, 7.093], [9.456, 8.094, 7.734], [8.367, 0.06, 1.696], [8.039, 9.661, 6.019], [9.695, 7.944, 2.381], [3.44, 3.158, 8.968], [7.182, 7.162, 3.404], [9.913, 5.441, 6.879], [4.442, 5.411, 7.433], [5.706, 1.137, 9.979], [5.26, 10.061, 5.322], [3.101, 9.879, 2.786], [7.502, 2.964, 0.319], [3.095, 3.424, 5.628], [4.191, 7.937, 7.017], [3.489, 6.028, 5.028], [2.954, 0.504, 9.832], [0.743, 5.766, 3.914], [10.387, 10.253, 3.786], [5.814, 4.952, 3.299], [3.097, 4.358, 2.835], [0.102, 0.513, 6.337], [0.82, 0.282, 1.417], [4.57, 8.854, 0.576], [2.363, 7.179, 2.591], [0.397, 0.102, 8.97], [7.294, 7.99, 0.775], [1.598, 2.089, 7.419]], "O": [[2.338, 0.941, 4.718], [0.622, 6.033, 1.054], [0.413, 3.571, 5.444], [4.765, 7.982, 3.386], [8.036, 1.179, 4.716], [1.571, 2.043, 2.926], [1.869, 4.762, 7.543], [1.892, 2.905, 0.563], [2.911, 8.791, 5.079], [9.586, 8.78, 10.373], [5.652, 3.778, 5.89], [5.238, 6.498, 1.341], [9.026, 7.395, 5.281], [5.817, 7.015, 9.111], [7.446, 2.897, 2.977], [9.599, 2.673, 8.148], [0.887, 6.789, 8.949], [5.937, 3.477, 8.688], [9.156, 4.805, 9.484], [4.579, 2.362, 3.354], [1.461, 7.332, 6.506], [7.796, 4.058, 7.138]], "Si": [[9.15, 4.28, 7.942], [4.722, 3.79, 2.588], [8.743, 4.111, 0.538], [4.25, 4.649, 5.875], [6.576, 0.535, 8.58], [4.491, 9.625, 6.926], [6.84, 0.444, 5.651], [1.507, 10.026, 10.279], [3.234, 4.801, 8.455], [10.048, 5.033, 5.104], [8.079, 9.44, 0.365], [8.197, 7.072, 1.983], [5.632, 6.642, 2.922], [9.311, 0.159, 5.141], [2.98, 7.402, 5.958], [5.712, 7.598, 0.238], [0.08, 1.379, 7.856], [1.68, 3.57, 6.474], [0.621, 6.824, 2.508], [3.124, 8.497, 1.665], [6.455, 3.184, 7.188], [1.645, 6.663, 10.338], [7.531, 4.472, 3.134], [7.703, 6.502, 4.91], [9.809, 9.715, 2.26], [2.967, 1.606, 8.467], [4.15, 9.323, 4.124], [4.555, 10.221, 9.911], [5.935, 2.841, 10.204], [0.792, 2.186, 1.465], [8.247, 8.095, 6.553], [9.496, 9.349, 8.85], [1.846, 0.732, 6.235], [0.261, 6.859, 7.491], [3.208, 3.789, 0.235], [2.524, 5.74, 3.602], [5.421, 6.849, 7.535], [1.629, 0.352, 3.222]]}}, "structure_relaxed_by_dft": {"cubic_cell_side_angstrom": 10.382, "positions_angstrom": {"Al": [[8.144, 1.931, 1.703], [2.953, 2.714, 3.924]], "N": [[9.731, 2.929, 1.382], [6.852, 6.982, 6.451], [4.775, 3.517, 0.885], [8.385, 4.966, 4.545], [5.358, 9.738, 8.357], [1.95, 8.392, 0.352], [8.258, 5.334, 1.737], [3.216, 0.36, 7.163], [2.879, 5.422, 10.03], [7.976, 10.112, 9.135], [6.639, 1.455, 7.082], [9.451, 8.084, 7.72], [8.353, 0.07, 1.691], [8.029, 9.654, 6.009], [9.675, 7.935, 2.382], [3.438, 3.156, 8.972], [7.161, 7.152, 3.406], [9.903, 5.434, 6.872], [4.43, 5.406, 7.421], [5.715, 1.127, 9.976], [5.26, 10.057, 5.3], [3.093, 9.876, 2.779], [7.515, 2.965, 0.299], [3.082, 3.429, 5.611], [4.181, 7.926, 7.012], [3.493, 6.03, 5.008], [2.958, 0.492, 9.814], [0.73, 5.736, 3.9], [10.374, 10.23, 3.784], [5.797, 4.947, 3.311], [3.099, 4.343, 2.818], [0.106, 0.525, 6.331], [0.814, 0.293, 1.422], [4.563, 8.835, 0.571], [2.34, 7.162, 2.587], [0.406, 0.101, 8.96], [7.28, 7.983, 0.776], [1.606, 2.09, 7.417]], "O": [[2.329, 0.948, 4.712], [0.602, 6.026, 1.036], [0.394, 3.555, 5.451], [4.734, 7.989, 3.327], [8.043, 1.183, 4.701], [1.552, 2.049, 2.937], [1.869, 4.756, 7.538], [1.895, 2.884, 0.565], [2.924, 8.798, 5.076], [9.578, 8.77, 10.369], [5.639, 3.773, 5.885], [5.234, 6.472, 1.334], [9.015, 7.385, 5.271], [5.805, 6.999, 9.102], [7.391, 2.89, 2.953], [9.585, 2.667, 8.157], [0.922, 6.805, 8.921], [5.919, 3.466, 8.677], [9.161, 4.815, 9.48], [4.57, 2.337, 3.362], [1.45, 7.334, 6.464], [7.79, 4.054, 7.14]], "Si": [[9.146, 4.278, 7.941], [4.728, 3.766, 2.59], [8.741, 4.119, 0.546], [4.237, 4.648, 5.863], [6.574, 0.53, 8.567], [4.484, 9.613, 6.909], [6.837, 0.453, 5.637], [1.511, 10.015, 10.274], [3.233, 4.794, 8.456], [10.025, 5.018, 5.099], [8.062, 9.434, 0.363], [8.18, 7.067, 1.983], [5.615, 6.63, 2.918], [9.309, 0.158, 5.142], [2.977, 7.398, 5.94], [5.703, 7.581, 0.238], [0.09, 1.381, 7.853], [1.674, 3.564, 6.468], [0.603, 6.805, 2.501], [3.131, 8.478, 1.677], [6.448, 3.18, 7.18], [1.649, 6.662, 10.327], [7.507, 4.463, 3.135], [7.684, 6.489, 4.91], [9.794, 9.706, 2.255], [2.981, 1.606, 8.459], [4.149, 9.335, 4.103], [4.558, 10.202, 9.899], [5.941, 2.832, 10.194], [0.787, 2.188, 1.469], [8.237, 8.09, 6.546], [9.499, 9.332, 8.842], [1.851, 0.73, 6.234], [0.27, 6.853, 7.473], [3.209, 3.783, 0.259], [2.514, 5.722, 3.591], [5.411, 6.836, 7.525], [1.621, 0.351, 3.219]]}}, "run_times": ["melt and quench on the learned potential PET-MAD-S 1.6 (with VASP's single points, to correct its pressure), 6 runs (100 to 102 atoms): 5,950 to 8,630 s each on 4 vCPUs (AMD EPYC).", "r²SCAN+rVV10 relaxation in VASP, 6 runs (100 to 102 atoms): 235 to 438 s each on 16 vCPUs (AMD EPYC, Intel Xeon).", "r²SCAN response to a field in VASP, 4 runs (100 atoms): 454 to 1,064 s each on 16 vCPUs (AMD EPYC, Intel Xeon).", "r²SCAN+rVV10 force constants in VASP, 4 runs (100 atoms): 314 to 629 s each on 16 vCPUs (AMD EPYC, Intel Xeon).", "r²SCAN+rVV10 elastic constants in VASP, 6 runs (100 to 102 atoms): 580 to 831 s each on 16 vCPUs (AMD EPYC, Intel Xeon).", "HSE06 levels in VASP, 4 runs (100 atoms): 83 to 134 s each on 16 vCPUs (AMD EPYC, Intel Xeon).", "r²SCAN optical spectrum in VASP, 4 runs (100 atoms): 306 to 553 s each on 16 vCPUs (AMD EPYC, Intel Xeon)."]}